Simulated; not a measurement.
{"fragment": "SiHCl2", "formula": "SiHCl2", "covered_by": "C6H6*, 3 in the cell, or 1.8 a nm²", "abbreviations": {"C6H6": "benzene, C6H6"}, "face": "tetragonal MoSi₂(112)", "about": "Part of a network of reactions for the thermal atomic layer deposition of MoSi2 on itself. The slab was cut from the crystal at rev-vdW-DF2's lattice (a = 3.215, c = 7.867 Å), and is 8.3 Å thick, with its lowest 57% of atoms held and Si outermost. In rev-vdW-DF2 it had the lowest surface energy of 19 endings of 9 low-index faces that aren't polar, each in its smallest cell, at chemical potentials midway between those of the film's equilibria with its two neighbouring solids. In rev-vdW-DF2's tests of this slab with Cl, CO and an adatom, a finer k-mesh than the energies' moved an energy of adsorption by up to 0.02 eV (1.8%), a wider cell (where the site was the same) by 0.03 eV (2.3%), and more held layers by 0.09 eV (7.4%), where the percentages are of those energies' mean size. Its outer atoms shift off their symmetric places, in patterns that lie within 0.02 eV a cell of one another. The film is taken to be this form of the crystal, though it may grow in another, or be amorphous.", "method": "Plane-wave PAW DFT in our DFT code. rev-vdW-DF2 made the structures and vibrations, from starts that learned potentials proposed, and r²SCAN+rVV10, optB88-vdW and RPBE are single points on those structures. optB88-vdW is close kin to rev-vdW-DF2, so their agreement shows little. RPBE has no dispersion, so it binds large fragments too weakly, to the slab and to each other. A star marks what is adsorbed. Energies are electronic, with no zero-point energy unless they say so. PET-MAD ran with D3 dispersion. The slab is Mo32Si80, with its lowest 64 atoms held, in a cell of 1.65 nm² by 25 Å, with a dipole correction. Its k-mesh is 2×2 shifted for structures and 2×2 shifted for energies, which are extrapolated from a Gaussian smearing of 0.2 eV. Each energy had a search for lower electronic states. rev-vdW-DF2's also tested for a magnet, and the other methods have spin only where it found one. In a bond or a structure the slab's atoms are marked (s) and the layer's (l), and z is from the slab's highest atom under the layer alone. Atoms count as bonded within 1.22 times the sum of their covalent radii plus 0.1 Å, and hollows of different stacking aren't told apart. Wavenumbers are with the slab held still, so by the reduced mass the stretch of a bond to one of its atoms is too low, by up to about half where that atom is much the lighter. The layer is held still too, so the stretch of a heavy atom's bond to one of its light atoms can be several times too low. The layer's copies are spectators, and whatever the equation names is added to them. Every structure has that same count, which stay whole on the slab but are arranged anew, and its energy is taken against the layer alone, as its own search arranged it, which needn't be the lowest way. What is added can squeeze the spectators into the rest of a small cell, which can cost more than on a wide face at this coverage. Only a metal atom that is added, bare or in a complex, may bond to spectators, and not if one of its ligands is their like. Any other bond to one counts as another species, and so as another step. Whether such a layer would form, or last at a process's temperature, isn't tested here.", "the_layer_alone_in_rev-vdW-DF2": {"copies_by_their_bonds": {"C to 1 Si (×2)": 3}}, "known_errors": ["Against 9 binding energies of H, O and small molecules on Ru, Rh and Ir, derived from measurements, the mean absolute error was 0.33 eV (29% of the mean size) in rev-vdW-DF2, 0.49 (43%) in r²SCAN+rVV10, 0.33 (29%) in optB88-vdW and 0.29 (25%) in RPBE. In rev-vdW-DF2, all of them were too strong. RPBE's error is mostly that of NH₃ and two alkanes, which it binds too weakly or not at all. In rev-vdW-DF2, 7 differences between them of over 0.2 eV (0.61 on average) were 25% off, and 100% had the right sign. So rev-vdW-DF2 missed our pass mark (0.2 eV and 25%, with differences under 50% off and 85% right in sign). Trends between faces are barely tested. No measured case had a halogen, a precursor or a large ligand, or was on Mo or a compound.", "That check is of clean faces. Among spectators only two values were checked, water's binding among O on Ru and CO's barrier to burning among O on Rh (with 0.44 of a layer, against the measured 0.5), and the mean absolute error was 0.18 eV (20% of the mean size) in rev-vdW-DF2, 0.33 (37%) in r²SCAN+rVV10, 0.18 (21%) in optB88-vdW and 0.27 (30%) in RPBE. These are too few for a pass.", "A lower arrangement may exist. A fragment that is no step's reactant has seldom had such a start.", "Of 161 random states and tops on covered faces, a search twice as long from another seed found one lower by over 0.1 eV for 29 (18%), by 1.12 eV at most, and only a higher one for 25. It found one for 1 of the 2 that had none.", "In 14 random cases with no spin in the narrower cells, VASP's r²SCAN+rVV10 gave the saddles' heights over their two ends within 0.008 eV of this program's on average (1.0% of their mean size), and 0.04 eV at worst."], "search": "The learned potential PET-MAD relaxed 128 starts, and then 64 changes to the lowest. Some were set aside, as a spectator rose out of contact with the slab (43 starts); it broke up (9 starts); it bonded to a spectator (2 starts). Another learned potential relaxed the lowest again. DFT relaxed 4 of the proposed structures.", "reaction": "2 HCl(g) + SiH4(g) → SiHCl2* + 2.5 H2(g)", "its_energy_eV": {"covered": {"rev-vdW-DF2": -2.6, "r²SCAN+rVV10": -2.67, "optB88-vdW": -2.66, "RPBE": -1.6, "range": "1.07 eV, 45% of their mean size (0.07 eV without RPBE)", "signs": "agree"}, "clean": {"rev-vdW-DF2": -2.61, "r²SCAN+rVV10": -2.74, "optB88-vdW": -2.72, "RPBE": -1.91}}, "rise_from_the_clean_face_eV": {"rev-vdW-DF2": 0.01, "r²SCAN+rVV10": 0.07, "optB88-vdW": 0.07, "RPBE": 0.31, "range": "0.30 eV, 261% of their mean size (0.06 eV without RPBE)", "signs": "too near zero to tell"}, "in_rev-vdW-DF2": {"bonded": "Si to 1 Mo and 1 Si; H to 1 Si", "bonded_on_the_clean_face": "Si to 1 Si", "bonds_to_the_slab_Å": {"Si2–Mo(s)": [2.46], "Si2–Si(s)": [2.64], "H3–Si(s)": [1.77]}, "own_bonds_Å": {"Cl1–Si2": 2.11, "Si2–H3": 1.67, "Si2–Cl4": 2.12}, "bader_charge_e": -0.54, "bader_charges_e": {"Cl1": -0.74, "Si2": 1.6, "H3": -0.66, "Cl4": -0.74}, "work_function_eV": {"the_layer_alone": 4.27, "with_it": 4.5}, "wavenumbers_cm-1": "43 58 69 122 130 217 253 451 473 709 964 1349", "to_the_nearest_spectators_Å": ["Cl4–H(l) 3.10", "Cl1–H(l) 3.44", "Cl4–H(l) 3.99"], "structure_Å": "Cl1 0.00 0.00 2.52; Si2 0.92 -1.41 1.24; H3 -0.08 -2.71 1.54; Cl4 2.50 -2.12 2.47; Mo(s) 1.08 -1.24 -1.21; Si(s) -0.29 -3.34 -0.10; H(l) 5.17 -0.55 2.37; H(l) -0.37 3.42 2.50; H(l) 2.59 -6.11 2.52"}, "notes": ["Some of the clean face's values are from a cell of another width."], "doubts": ["Some of these results are doubtful; see the notes after them."], "notes_on_the_results": {"doubts": ["In rev-vdW-DF2 1 of 5 starts of SiHCl2* on the clean face didn't stay as they were. The lowest of those became SiHCl* + Cl*, 0.03 eV below the given state, which may be short-lived."]}, "run_times": ["a search for a fragment's layers with the learned potential PET-MAD (172 atoms): 1,796 s on 16 vCPUs (AMD EPYC).", "anneals by molecular dynamics, and relaxations with a learned potential, and not DFT (148 atoms): 67 s on one shared H100.", "relaxations with a learned potential, and not DFT, 2 runs (148 to 152 atoms): 2 to 3 s each on one shared H100.", "rev-vdW-DF2 relaxation of a slab in our DFT code, 8 runs (148 to 152 atoms): 180 to 809 s each on 16 vCPUs (AMD EPYC, Intel Xeon).", "rev-vdW-DF2 single point on a slab in our DFT code, with a search for lower electronic states, 4 runs (148 to 152 atoms): 31 to 477 s each on 16 vCPUs (AMD EPYC, Intel Xeon).", "a search for a fragment's poses with the learned potential PET-MAD (116 atoms): 827 s on 16 vCPUs (Intel Xeon).", "a search for a fragment's poses among spectators with the learned potential PET-MAD (152 atoms): 1,267 s on 16 vCPUs (AMD EPYC).", "r²SCAN+rVV10 single point on a slab in our DFT code, with a search for lower electronic states, 2 runs (148 to 152 atoms): 94 to 110 s each on 16 vCPUs (AMD EPYC).", "optB88-vdW single point on a slab in our DFT code, with a search for lower electronic states, 2 runs (148 to 152 atoms): 42 to 46 s each on 16 vCPUs (AMD EPYC).", "RPBE single point on a slab in our DFT code, with a search for lower electronic states, 2 runs (148 to 152 atoms): 46 to 75 s each on 16 vCPUs (AMD EPYC, Intel Xeon).", "rev-vdW-DF2 force constants of an adsorbate by finite differences in our DFT code (152 atoms): 672 s on 16 vCPUs (Intel Xeon)."]}